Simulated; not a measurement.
{"formula": "La3Mn4Si4", "space_group": "I-43m", "property": "electric field gradients and quadrupole couplings", "method": {"name": "r²SCAN", "program": "dft", "known_error": "In our tests on 74 crystals, none a known magnet or with a U, 83 quadrupole couplings lay typically 10% from the measured ones, but small ones can be far off, and in four salts with nearly degenerate d orbitals Fe's Mössbauer splittings were mostly 1.6 to 3 times too large."}, "notes": ["The gradients are for atoms at rest. Vzz is the tensor's principal value of largest size. A coupling is the size of eQVzz/h, for the isotope's tabulated quadrupole moment Q (Stone, IAEA, INDC(NDS)-0833, 2021).", "The gradients are those of the magnetic state, whose order, uneven filling of the orbitals or slight distortion can give a site a gradient or an asymmetry that the structure's symmetry forbids. Where it makes a site's atoms differ, the largest is given. An NQR line leaves out the hyperfine field of that order, which would split it.", "The remaining notes are on the crystal's structure and ground state.", "r²SCAN can give a metal moments that are too large, or that the real one lacks, and can choose the wrong order.", "r²SCAN's large moments on Mn made several metals' volumes over 5% too large in our tests."], "caution": "Some of these results are doubtful; see the notes after them.", "values": {"sites": {"La": {"Vzz_1e21_V_per_m2": -21.9, "asymmetry": 0.0, "isotope": "139La", "quadrupole_coupling_size_MHz": 109, "highest_NQR_line_MHz": 23.4}, "Mn": {"Vzz_1e21_V_per_m2": -3.74, "asymmetry": 0.0, "Vzz_axis": "along ⟨111⟩ (towards a neighbouring Si)", "isotope": "55Mn", "quadrupole_coupling_size_MHz": 29.9, "highest_NQR_line_MHz": 8.96}, "Si": {"Vzz_1e21_V_per_m2": -2.25, "asymmetry": 0.0}}}, "structure": {"cell": {"a": 7.678}, "sites": [["La", "6b", 0, 0.5, 0.5], ["Mn", "8c", 0.1266, 0.1266, 0.1266], ["Si", "8c", 0.3089, 0.3089, 0.3089]], "relaxed_in": "r²SCAN", "starting_structure": "a calculated one from the Alexandria database"}, "ground_state": {"method": "r²SCAN", "program": "dft", "energy_above_hull_meV_per_atom": 93, "magnetic_order": "antiferromagnetic"}, "notes_on_the_results": {"notes": ["Among the atoms of Mn, Vzz lies along 4 different directions.", "By Löwdin's projections, Mn's d orbitals hold 5.68 electrons, and dxy + dx²−y² − (dxz + dyz)/2 − dz² is −0.13, with z along the axis of Vzz. These counts move charge from anions to cations, so they compare only between sites with like neighbours, and to about 0.03 electron. A positive imbalance makes Vzz more positive, but uneven p orbitals, which aren't counted, often outweigh it.", "At La and Si, a coarser mesh of k-points may change the gradient by up to a quarter, or by 0.04 × 10²¹ V/m² where it is small.", "The remaining notes are on the crystal's structure and ground state.", "Another structure of this formula, one built by analogy in space group Immm, lies 46 meV per atom below the crystal."]}, "run_times": {"this_property": ["r²SCAN single point with electric field gradients, 2 runs (22 atoms, spin-polarised): 28 s (256 k-points) and 40 s (500 k-points) on 16 vCPUs (AMD EPYC).", "r²SCAN single point (22 atoms, 256 k-points, spin-polarised): 45 s on 16 vCPUs (AMD EPYC).", "Together these used 30 vCPU-minutes."]}}